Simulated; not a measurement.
{"formula": "Ti2Nb6Ru", "space_group": "C2/m", "property": "orbital make-up of the electronic states", "method": {"name": "r²SCAN, with Löwdin's projections of the states", "program": "our DFT code", "known_error": "In our tests on 61 crystals, our DFT code and VASP agreed within 0.05 eV on a centre and 1 point on a share nine times in ten, but another choice of orbitals often changes a share by 10 to 60% of itself, and typically moves a centre by 0.1 eV, or by 0.3 for an early metal's d and 0.7 for a metal's p."}, "notes": ["Our DFT code projects the states on free atoms' orbitals, made orthogonal by Löwdin's method, and our own script averages over energy, so counts and shares are approximate.", "A shell's centre is the mean energy of the middle 80% of its filled states, over all its element's atoms, and its marks are the means around their 10% and 90% points. Its count includes its share of the bonds, so a formally empty shell has one too.", "Energies are from the Fermi level, and states are counted down to −12 eV, or −17 for Ti 3d and Nb 4d. A shell may have gaps between its marks, so its centre is a mean and needn't be a level. Weight in a distant band can pull a mark far out, and the centre too.", "Densities of states are of both spins, and are converged to about 5%, except beside narrow peaks and in dips. Those at the Fermi level are averaged over about 0.1 eV, so beside a steep edge they take in its tail.", "The rest of the states lies in shells that aren't named, such as most elements' outer s, or in no orbital, as between the atoms. Most metals' empty p shells aren't projected on, so their neighbours' counts and shares take in part of that weight."], "structure": {"cell": {"a": 13.497, "b": 4.682, "c": 5.304, "beta": 112.86}, "sites": [["Ti", "4i", 0.1057, 0, 0.6879], ["Nb", "4i", 0.2213, 0, 0.3274], ["Nb", "4i", 0.3332, 0, 0.0007], ["Nb", "4i", 0.4473, 0, 0.6707], ["Ru", "2a", 0, 0, 0]], "relaxed_in": "r²SCAN", "starting_structure": "a calculated one from the Alexandria database"}, "values": {"filled_shells": {"Ti 3d": {"electrons_per_atom": 2.8, "centre_eV": -1.47, "lower_mark_eV": -3.3, "upper_mark_eV": -0.2}, "Nb 4d": {"electrons_per_atom": 4.3, "centre_eV": -1.8, "lower_mark_eV": -3.5, "upper_mark_eV": -0.4}, "Ru 4d": {"electrons_per_atom": 7.3, "centre_eV": -2.72, "lower_mark_eV": -3.7, "upper_mark_eV": -1.2}}, "states_at_the_fermi_level_per_eV_per_atom": 1.12, "mean_states_per_eV_per_atom_in_ranges_from_the_fermi_level": {"−1.5 to 0 eV": 1.27, "−0.3 to 0 eV": 1.16, "0 to 0.3 eV": 1.06, "0 to 1.5 eV": 0.77}, "shares_at_the_fermi_level_percent": {"Nb 4d": 57, "Ti 3d": 25, "Ru 4d": 4, "the rest": 14}, "states_at_the_fermi_level_per_eV_per_atom_of_its_element": {"Ti 3d": 1.25, "Nb 4d": 0.96, "Ru 4d": 0.38}}, "ground_state": {"method": "r²SCAN", "program": "our DFT code", "energy_above_hull_meV_per_atom": 70, "magnetic_order": "none"}, "notes_on_the_results": {"notes": ["Within 1.5 eV of the Fermi level the density of states, per eV and atom and averaged over about 0.1 eV, is highest (1.49) at −0.60 eV. Within 1.5 eV of the Fermi level it is lowest (0.41) at +0.75 eV."]}, "run_times": {"this_property": ["Our DFT code, r²SCAN single point with density of states (9 atoms, 448 k-points, 3,150-point k-mesh for the density of states): 51 s on 16 vCPUs (AMD EPYC)."]}}